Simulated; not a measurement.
{"material": "amorphous SiO₂/largely crystalline HfO₂ with an oxide layer of 50% Pm and 50% Zr, at 3.6×10¹⁴ cations/cm²", "family": "thinner and thicker dipole layers between amorphous silica and largely crystalline hafnia", "design": {"dopant": "Pm", "codopant": "Zr", "share": 50, "cations": 4}, "added_cations_1e14_per_cm2": {"Pm": 1.81, "Zr": 1.81}, "method": "Learned potentials made this structure. NEP89 quenched the two films, and PET-MAD relaxed them, and then, with every mass set to 25 u, melted the middle of the stack at 5000 K, held it at 3200 K for 4.5 ps, cooled it to 1400 K in 9 ps and then to 100 K, and relaxed it. r²SCAN in our DFT code at 500 eV (PAW, Γ point, dipole correction) then relaxed it for up to 12 steps, towards 0.12 eV/Å. Atoms tagged 0 stayed where the potentials put them, and those tagged 2 moved as one body. The undoped stacks' and crystalline oxides' values were calculated beforehand in our DFT code, with the same PAW files. A threshold shift is the vacuum step of a blank, which is the same stack with a layer of HfO₂, less this stack's. The learned potential is poor for open 4f shells, so it melted La in place of Pm, and only the DFT relaxation tells the two apart. There Pm is trivalent, with its 4f electrons held in the core, so their levels are left out of the gap. The blank's layer has as many cations as this one. What HSE06 adds to the blank is taken from a blank with eight. No cell was tested for whether bonds still join the silica to the hafnia.", "check_against_measurements": "At this dose the method failed its check. With La, Al and Y, mean shifts from the blank were 0.165 V off, where predicting no shift gives 0.166, though the three came out in the measured order. From the stack with no layer, which wasn't the check's zero, they were 0.05 V off. The measured values were interpolated or scaled from other doses, and the other elements and quantities are unchecked at this one. No measured shift was compared for Pm. No measured shift was compared for Zr.", "limits": "There is no silicon channel, gate metal or fixed charge, and the layer was put at the interface by hand. The potentials have no explicit long-range electrostatics. PET-MAD's energies favour large dipoles more than r²SCAN's do, so it probably exaggerates differences between layers. The slab's free faces can set its gap. The melt's height is fixed by an assumed volume for each oxide, which the added thickness mostly repeats.", "note": "This is one small glass. Its step scatters from glass to glass by 0.6 to 1.2 V, depending on the layer, so only the mean of many is a prediction. A state's shares are as our DFT code divides it among the atoms, and another division would give other shares.", "caution": "Some of these results are doubtful; see the notes after them.", "zero_of_the_shifts": "The blank only adds HfO₂ to HfO₂, which should shift nothing, yet its vacuum step lies 0.21 ± 0.05 V from that of the stack with no layer, for an unknown cause. So the zero of these shifts is unsure by about that much, and those from the blank were mostly more negative than the measured ones.", "threshold_shift_of_all_cells_V": {"mean": -0.258, "standard_error": 0.069, "cells": 127, "mean_from_the_stack_with_no_layer": -0.045}, "r2SCAN": {"vacuum_step_hafnia_less_silica_eV": 1.201, "slab_gap_eV": 2.398, "highest_filled_state_shares": {"O": 0.96, "Si": 0.0, "Hf": 0.04, "Zr": 0.0, "Pm": 0.0}, "lowest_empty_state_shares": {"O": 0.59, "Si": 0.38, "Hf": 0.02, "Zr": 0.0, "Pm": 0.02}, "threshold_shift_V": -1.526, "largest_force_left_eV_per_angstrom": 0.11, "dopants": {"Pm": {"effective_coordination_number": 5.04, "oxygen_bond_angstrom": 2.328, "share_of_its_oxygens_on_Si": 0.67, "share_of_its_oxygens_on_Hf": 0.44}, "Zr": {"effective_coordination_number": 5.87, "oxygen_bond_angstrom": 2.131, "share_of_its_oxygens_on_Si": 0.31, "share_of_its_oxygens_on_Hf": 0.85}}, "Si_O_Si_bridges": 38, "oxygens_on_one_Si": 19, "O_O_bonds": 0}, "structure_from_the_learned_potentials": {"cell_angstrom": [10.5, 10.5, 28.0], "elements": "O Si O O O O Si O O O Si O O O Si O O Si O Si O Si O O O Si O Si Si O Si Si O O O O Si O O O O O Si O O O O O Si Si Si Si O O O O O O O O Si O O Si Si Si O O Si O Si O Hf O O O Hf Hf Hf O O O Hf Hf O O O Hf Hf O O Hf O O O O Hf O O Hf Hf Hf O O O O O O Hf O Hf O O O O O Hf O Hf Hf O Hf O Hf O O O O O O Hf O Hf O O O O O Hf Hf O O O O Zr O O O Pm Zr O O O O Pm", "tags": "10101111011001011011101010001011110111000010000100101010010000010110110022222221112212211212111112211222112221112121212121212121221122121211121111111111111", "positions_angstrom": [[0.746, 1.58, 13.296], [9.276, 6.598, 8.756], [4.742, 8.282, 10.895], [2.996, 5.014, 5.04], [7.44, 2.534, 10.966], [5.641, 7.835, 14.63], [9.983, 5.904, 14.309], [9.447, 0.068, 11.691], [1.563, 6.036, 6.77], [8.838, 6.127, 10.206], [0.476, 0.695, 11.863], [9.256, 2.443, 7.324], [2.486, 1.594, 8.764], [7.361, 10.007, 13.206], [8.118, 1.306, 7.213], [5.103, 2.591, 10.0], [3.732, 5.424, 14.451], [5.619, 5.34, 8.31], [6.582, 3.051, 13.438], [4.714, 9.572, 10.061], [0.888, 6.768, 14.581], [3.418, 9.474, 7.294], [0.369, 5.201, 17.213], [8.483, 7.932, 8.238], [5.794, 0.207, 10.342], [4.455, 5.193, 5.742], [5.246, 6.572, 5.38], [1.819, 4.564, 6.107], [7.334, 10.424, 14.787], [4.248, 5.209, 7.4], [1.942, 1.672, 14.508], [1.613, 2.688, 9.595], [0.09, 4.455, 14.668], [9.758, 6.135, 12.715], [0.328, 7.123, 8.703], [0.864, 1.38, 15.701], [8.687, 9.344, 12.536], [2.723, 3.722, 10.209], [0.644, 3.569, 8.611], [4.739, 2.2, 7.457], [10.146, 8.079, 6.329], [4.772, 8.794, 6.718], [8.495, 6.365, 11.746], [6.522, 4.073, 7.791], [7.016, 1.912, 6.179], [3.622, 9.763, 8.896], [6.17, 6.789, 7.838], [4.426, 4.236, 12.117], [5.922, 2.996, 6.7], [5.887, 7.631, 6.465], [6.466, 1.71, 9.96], [8.675, 8.676, 6.813], [10.067, 2.803, 19.22], [8.685, 10.321, 6.861], [0.803, 1.785, 10.693], [0.257, 4.085, 6.004], [2.465, 3.141, 6.628], [3.272, 8.241, 13.431], [2.119, 8.528, 7.147], [7.323, 1.287, 8.628], [10.026, 3.853, 7.457], [3.101, 0.407, 6.56], [5.366, 3.873, 5.44], [3.653, 2.489, 17.899], [0.922, 7.451, 7.209], [7.625, 3.464, 12.326], [7.405, 5.171, 12.092], [9.201, 5.213, 7.858], [4.315, 3.895, 10.569], [5.099, 5.192, 9.838], [3.167, 1.871, 7.308], [7.318, 8.254, 5.975], [9.72, 2.433, 21.431], [8.365, 9.437, 22.892], [3.114, 5.932, 22.901], [8.364, 5.932, 22.893], [9.732, 5.932, 21.424], [7.063, 4.18, 22.53], [9.732, 9.434, 21.422], [9.724, 5.684, 19.289], [4.068, 8.877, 16.76], [5.784, 0.13, 15.305], [1.818, 7.682, 22.531], [7.069, 7.683, 22.522], [7.165, 0.579, 18.014], [8.306, 0.697, 20.941], [5.915, 2.435, 22.959], [1.12, 10.191, 17.07], [3.346, 7.52, 18.623], [3.056, 4.175, 20.95], [2.346, 3.211, 14.8], [1.81, 0.685, 22.538], [9.82, 0.56, 17.554], [4.464, 9.234, 19.295], [4.649, 5.98, 19.214], [6.524, 8.568, 17.554], [4.116, 9.403, 14.886], [0.662, 2.433, 22.961], [5.585, 4.18, 21.146], [6.993, 7.336, 16.011], [8.615, 2.083, 18.118], [4.48, 5.933, 21.429], [0.336, 4.18, 21.148], [5.924, 5.938, 22.951], [1.44, 9.925, 12.095], [9.663, 9.077, 19.304], [3.068, 7.685, 20.947], [5.584, 0.687, 21.146], [4.468, 2.434, 21.438], [8.002, 9.177, 15.604], [5.258, 10.16, 17.824], [3.34, 0.904, 14.229], [5.925, 9.431, 22.952], [8.294, 1.191, 14.99], [5.595, 7.684, 21.135], [10.421, 8.685, 16.827], [7.063, 0.686, 22.53], [7.516, 3.808, 18.519], [4.479, 9.434, 21.43], [1.29, 8.637, 13.686], [3.106, 2.436, 22.919], [0.164, 7.488, 18.586], [8.307, 4.174, 20.942], [5.624, 4.442, 18.442], [0.673, 5.936, 22.955], [9.811, 8.851, 13.564], [3.114, 9.436, 22.903], [3.595, 0.955, 17.384], [0.336, 0.687, 21.147], [3.055, 0.696, 20.952], [1.008, 4.391, 19.073], [1.797, 8.871, 18.479], [1.811, 4.18, 22.537], [8.356, 2.435, 22.91], [2.207, 3.157, 18.063], [0.347, 7.684, 21.138], [9.082, 3.185, 12.923], [8.32, 7.685, 20.937], [9.71, 2.55, 14.717], [8.756, 5.187, 17.464], [2.91, 6.435, 16.928], [0.672, 9.43, 22.954], [4.658, 2.667, 19.182], [1.747, 6.28, 19.24], [2.099, 5.286, 15.601], [8.057, 7.946, 11.858], [1.962, 9.528, 15.289], [6.612, 5.571, 16.947], [4.792, 6.584, 12.719], [8.501, 9.393, 17.71], [8.99, 3.262, 16.511], [4.548, 3.514, 16.913], [8.659, 7.217, 17.589], [8.647, 6.16, 15.204], [4.678, 3.183, 14.435]]}, "structure_after_r2SCAN": {"cell_angstrom": [10.5, 10.5, 28.0], "elements": "O Si O O O O Si O O O Si O O O Si O O Si O Si O Si O O O Si O Si Si O Si Si O O O O Si O O O O O Si O O O O O Si Si Si Si O O O O O O O O Si O O Si Si Si O O Si O Si O Hf O O O Hf Hf Hf O O O Hf Hf O O O Hf Hf O O Hf O O O O Hf O O Hf Hf Hf O O O O O O Hf O Hf O O O O O Hf O Hf Hf O Hf O Hf O O O O O O Hf O Hf O O O O O Hf Hf O O O O Zr O O O Pm Zr O O O O Pm", "tags": "10101111011001011011101010001011110111000010000100101010010000010110110022222221112212211212111112211222112221112121212121212121221122121211121111111111111", "positions_angstrom": [[0.696, 1.579, 13.176], [9.276, 6.598, 8.756], [4.738, 8.304, 10.922], [2.996, 5.014, 5.04], [7.488, 2.6, 10.892], [5.629, 7.992, 14.502], [10.001, 6.007, 14.278], [9.422, 0.074, 11.519], [1.563, 6.036, 6.77], [8.834, 6.134, 10.197], [0.443, 0.691, 11.765], [9.256, 2.443, 7.324], [2.486, 1.594, 8.764], [7.342, 10.139, 13.045], [8.118, 1.306, 7.213], [5.102, 2.626, 10.055], [3.788, 5.516, 14.478], [5.619, 5.34, 8.31], [6.484, 3.005, 13.291], [4.703, 9.59, 10.083], [0.9, 6.865, 14.532], [3.418, 9.474, 7.294], [0.339, 5.453, 17.086], [8.483, 7.932, 8.238], [5.774, 0.242, 10.319], [4.455, 5.193, 5.742], [5.246, 6.572, 5.38], [1.819, 4.564, 6.107], [7.304, 10.599, 14.616], [4.248, 5.209, 7.4], [1.941, 1.809, 14.303], [1.625, 2.705, 9.588], [0.098, 4.559, 14.631], [9.73, 6.211, 12.684], [0.328, 7.123, 8.703], [0.908, 1.621, 15.571], [8.655, 9.404, 12.426], [2.736, 3.745, 10.175], [0.644, 3.569, 8.611], [4.739, 2.2, 7.457], [10.146, 8.079, 6.329], [4.772, 8.794, 6.718], [8.455, 6.407, 11.732], [6.522, 4.073, 7.791], [7.016, 1.912, 6.179], [3.622, 9.763, 8.896], [6.17, 6.789, 7.838], [4.377, 4.375, 12.115], [5.922, 2.996, 6.7], [5.887, 7.631, 6.465], [6.47, 1.742, 9.968], [8.675, 8.676, 6.813], [10.119, 3.119, 19.054], [8.685, 10.321, 6.861], [0.772, 1.807, 10.624], [0.257, 4.085, 6.004], [2.465, 3.141, 6.628], [3.228, 8.308, 13.361], [2.119, 8.528, 7.147], [7.323, 1.287, 8.628], [10.026, 3.853, 7.457], [3.101, 0.407, 6.56], [5.366, 3.873, 5.44], [3.675, 2.858, 17.66], [0.922, 7.451, 7.209], [7.586, 3.514, 12.291], [7.348, 5.232, 12.07], [9.201, 5.213, 7.858], [4.313, 3.952, 10.59], [5.101, 5.218, 9.822], [3.167, 1.871, 7.308], [7.318, 8.254, 5.975], [9.7, 2.796, 21.271], [8.345, 9.8, 22.732], [3.094, 6.296, 22.742], [8.345, 6.296, 22.733], [9.713, 6.295, 21.264], [7.043, 4.544, 22.371], [9.712, 9.797, 21.263], [9.742, 5.988, 19.147], [4.004, 9.164, 16.62], [5.758, 0.301, 15.135], [1.798, 8.046, 22.372], [7.05, 8.047, 22.363], [7.12, 0.846, 17.883], [8.286, 1.06, 20.781], [5.895, 2.798, 22.8], [1.067, 10.441, 16.91], [3.328, 7.84, 18.484], [3.036, 4.539, 20.79], [2.347, 3.352, 14.477], [1.79, 1.048, 22.379], [9.771, 0.853, 17.366], [4.443, 9.575, 19.131], [4.64, 6.316, 19.053], [6.475, 8.844, 17.386], [4.083, 9.576, 14.734], [0.642, 2.796, 22.801], [5.565, 4.544, 20.987], [6.99, 7.56, 15.91], [8.586, 2.33, 18.078], [4.46, 6.297, 21.269], [0.317, 4.544, 20.988], [5.905, 6.302, 22.791], [1.422, 9.932, 11.956], [9.637, 9.44, 19.139], [3.049, 8.049, 20.787], [5.564, 1.05, 20.987], [4.448, 2.798, 21.278], [7.982, 9.367, 15.446], [5.229, 10.464, 17.649], [3.361, 1.056, 14.049], [5.906, 9.795, 22.793], [8.277, 1.342, 14.84], [5.575, 8.048, 20.975], [10.374, 8.948, 16.67], [7.043, 1.049, 22.37], [7.503, 4.064, 18.424], [4.46, 9.798, 21.271], [1.252, 8.708, 13.618], [3.086, 2.799, 22.76], [0.121, 7.818, 18.473], [8.287, 4.537, 20.782], [5.639, 4.752, 18.349], [0.653, 6.3, 22.795], [9.777, 8.947, 13.47], [3.094, 9.799, 22.743], [3.569, 1.313, 17.205], [0.316, 1.051, 20.988], [3.035, 1.06, 20.792], [1.034, 4.721, 18.947], [1.76, 9.172, 18.326], [1.792, 4.544, 22.378], [8.337, 2.798, 22.75], [2.304, 3.742, 17.622], [0.327, 8.047, 20.978], [9.045, 3.323, 12.904], [8.3, 8.049, 20.778], [9.704, 2.691, 14.695], [8.756, 5.431, 17.351], [2.877, 6.708, 16.798], [0.652, 9.794, 22.794], [4.549, 3.043, 19.028], [1.729, 6.61, 19.094], [2.117, 5.368, 15.654], [8.02, 7.992, 11.788], [1.911, 9.743, 15.12], [6.613, 5.839, 16.871], [4.712, 6.686, 12.797], [8.451, 9.663, 17.545], [8.921, 3.459, 16.419], [4.712, 3.746, 16.707], [8.629, 7.493, 17.485], [8.665, 6.306, 15.167], [4.618, 3.336, 14.332]]}, "notes_on_the_results": {"known_limit": "Where our DFT code holds a lanthanide's 4f shell in the core, it uses pslibrary's PAW files with an added f projector. That projector was set by agreement with VASP, so a repeat in VASP isn't wholly independent. "}, "run_times": ["melt and quench of 2 cells with the learned potential PET-MAD, 64 runs (155 atoms): 2,363 to 4,359 s each on 4 vCPUs (AMD EPYC, Intel Xeon).", "r²SCAN relaxation in our DFT code, 127 runs (155 atoms): 109 to 729 s each on 16 vCPUs (AMD EPYC, Intel Xeon).", "HSE06 single point in our DFT code, 4 runs (155 atoms): 402 to 594 s each on 16 vCPUs (AMD EPYC)."]}